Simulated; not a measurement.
{"formula": "Tl2MgF4", "space_group": "I4/mmm", "property": "Bader charges", "method": {"name": "r²SCAN, with Bader's analysis of the density", "program": "our DFT code", "known_error": "In our tests on over 100 crystals, our DFT code's and VASP's mean charges of an element differed by 0.01 e in the median, and by about 0.3 e at most, in perchlorates, where our DFT code's match a calculation with all the electrons."}, "notes": ["A Bader charge is not an oxidation state: in a salt it's usually smaller, and in an alloy it also counts how the atoms share the space.", "Our own script averages the atoms' charges, and gives any maximum of the density on a bond between two like atoms of a non-metal or metalloid to those atoms.", "The values leave out spin–orbit coupling.", "The remaining notes are on the crystal's structure and ground state.", "Without spin–orbit coupling, the gap in r²SCAN of a halide of Tl or Pb is typically about 10% too narrow.", "With spin–orbit coupling a gap in r²SCAN is usually too narrow, so it needn't be nearer the real one than the gap without."], "values": {"mean_charges_e": {"Tl": 0.86, "Mg": 1.79, "F": -0.88}, "mean_basin_volumes_Å3": {"Tl": 27.4, "Mg": 4.4, "F": 13.8}}, "structure": {"cell": {"a": 4.001, "c": 14.271}, "sites": [["Tl", "4e", 0, 0, 0.3493], ["Mg", "2a", 0, 0, 0], ["F", "4c", 0, 0.5, 0], ["F", "4e", 0, 0, 0.1385]], "relaxed_in": "r²SCAN", "starting_structure": "a calculated one, made by putting other elements into a structure from the Materials Project or the Crystallography Open Database and relaxing it with the learned potential PET-OMat"}, "ground_state": {"method": "r²SCAN", "program": "our DFT code", "energy_above_hull_meV_per_atom": 0, "magnetic_order": "none"}, "run_times": {"this_property": ["Our DFT code, r²SCAN single point with Bader charges (7 atoms, 400 k-points): 14 s on 4 vCPUs (Intel Xeon)."]}}